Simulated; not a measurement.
{"formula": "SrBi2Ta2O9", "space_group": "Cmc2_1", "property": "electric field gradients and quadrupole couplings", "method": {"name": "r²SCAN+rVV10", "program": "dft", "known_error": "In our tests on 74 crystals, 83 quadrupole couplings of various elements lay typically 10% from the measured ones, and within 25% four times in five, though small ones can be far off."}, "notes": ["The gradients are for atoms at rest. Vzz is the tensor's principal value of largest size. A coupling is the size of eQVzz/h, for the isotope's tabulated quadrupole moment Q (Stone, IAEA, INDC(NDS)-0833, 2021, and for Bi arXiv:2503.19488). A site's number counts its element's sites in the structure's order. The gradients are calculated with harder PAW data than usual, which can change the gradients at elements other than Bi by about a tenth.", "Spin–orbit coupling is left out, which can move the gradients at and beside Bi and Ta. In our tests it moved some heavy elements' by next to nothing, and Bi's in Bi₂Se₃ by over half.", "The remaining notes are on the crystal's structure and ground state.", "A crystal with this formula and space group has been made, but this one began from another, predicted structure, and needn't have the same arrangement of atoms.", "Without spin–orbit coupling, a wide gap in r²SCAN+rVV10 of an oxide of Bi is typically within about 10% of the measured edge of absorption.", "With spin–orbit coupling a gap in r²SCAN+rVV10 is usually too narrow, so it needn't be nearer the real one than the gap without."], "caution": "Some of these results are doubtful; see the notes after them.", "values": {"sites": {"Sr": {"Vzz_1e21_V_per_m2": -2.61, "asymmetry": 0.5, "isotope": "87Sr", "quadrupole_coupling_size_MHz": 19.2, "highest_NQR_line_MHz": 3.14}, "Bi": {"Vzz_1e21_V_per_m2": -44.5, "asymmetry": 0.36, "Vzz_axis": "at 61° to its shortest bond (to O)", "isotope": "209Bi", "quadrupole_coupling_size_MHz": 454, "highest_NQR_line_MHz": 74.8}, "Ta": {"Vzz_1e21_V_per_m2": 5.5, "asymmetry": 0.87, "isotope": "181Ta", "quadrupole_coupling_size_MHz": 421, "highest_NQR_line_MHz": 83.0}, "O1": {"Vzz_1e21_V_per_m2": 3.65, "asymmetry": 0.27, "isotope": "17O", "quadrupole_coupling_size_MHz": 2.26, "highest_NQR_line_MHz": 0.669}, "O2": {"Vzz_1e21_V_per_m2": 2.66, "asymmetry": 0.66, "isotope": "17O", "quadrupole_coupling_size_MHz": 1.65, "highest_NQR_line_MHz": 0.461}, "O3": {"Vzz_1e21_V_per_m2": 1.89, "asymmetry": 0.13, "isotope": "17O", "quadrupole_coupling_size_MHz": 1.17, "highest_NQR_line_MHz": 0.35}, "O4": {"Vzz_1e21_V_per_m2": 5.56, "asymmetry": 0.07, "isotope": "17O", "quadrupole_coupling_size_MHz": 3.44, "highest_NQR_line_MHz": 1.03}, "O5": {"Vzz_1e21_V_per_m2": 8.85, "asymmetry": 0.78, "isotope": "17O", "quadrupole_coupling_size_MHz": 5.48, "highest_NQR_line_MHz": 1.5}}}, "structure": {"cell": {"a": 30.001, "b": 5.529, "c": 5.512}, "sites": [["Sr", "4a", 0, 0.2452, 0], ["Bi", "8b", 0.1978, 0.2712, 0.4362], ["Ta", "8b", 0.0691, 0.2536, 0.4998], ["O", "4a", 0, 0.2088, 0.4981], ["O", "8b", 0.0556, 0.499, 0.7497], ["O", "8b", 0.0685, 0.0012, 0.2477], ["O", "8b", 0.131, 0.3241, 0.4983], ["O", "8b", 0.2154, 0.39, 0.7851]], "relaxed_in": "r²SCAN+rVV10", "starting_structure": "a calculated one from the Alexandria database"}, "ground_state": {"method": "r²SCAN+rVV10", "program": "dft", "energy_above_hull_meV_per_atom": 120, "magnetic_order": "none"}, "notes_on_the_results": {"notes": ["By Löwdin's projections, Bi's p orbital along the axis of Vzz holds 0.72 electrons, and the two across it 0.52 each on average. These counts move charge from anions to cations, so they compare only between sites with like neighbours, and to about 0.03 electron. In our tests such counts followed large changes of a gradient, but not always those of about 10%.", "Where the asymmetry is near 1, Vzz's sign and axis say little.", "The remaining notes are on the crystal's structure and ground state.", "The crystal lies 120 meV per atom above another structure of this formula, a measured one (COD 1525918) in space group Cmc2_1 too but with its atoms arranged differently."]}, "run_times": {"this_property": ["r²SCAN+rVV10 single point with electric field gradients (28 atoms, 96 k-points, 800 eV cutoff): 82 s on 16 vCPUs (AMD EPYC).", "r²SCAN+rVV10 single point (28 atoms, 96 k-points): 38 s on 16 vCPUs (AMD EPYC).", "Together these used 32 vCPU-minutes."]}}